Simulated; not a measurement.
{"formula": "TiFeRuGe", "space_group": "F-43m", "property": "band gap under pressure", "method": {"name": "r²SCAN, from cells of slightly less and more volume with the shape and atoms relaxed, at 0 K", "program": "dft", "known_error": "In our tests of r²SCAN on nine mostly stiff crystals without moments, the gap's dE/d ln V was on average 1.0 eV from the measured one and its dE/dP 7 meV per GPa, though a soft crystal's error per GPa can be many times that."}, "notes": ["The remaining notes are on the crystal's structure and ground state.", "r²SCAN puts the magnetic metals Cr, Fe and Co too low in energy beside many of their compounds, so one that has been made can seem unstable, most of all where that element is among its competing phases.", "In an intermetallic compound, boride, carbide or silicide of a transition metal, the gap in r²SCAN can be too wide as well as too narrow."], "caution": "Some of these results are doubtful; see the notes after them.", "values": {"gap_slope_with_pressure_meV_per_GPa": 1.9, "gap_slope_with_log_volume_eV": -0.46, "least_direct_gap_slope_with_log_volume_eV": -0.57, "hydrostatic_bulk_modulus_GPa": 237}, "structure": {"cell": {"a": 5.907}, "sites": [["Ti", "4a", 0, 0, 0], ["Fe", "4c", 0.25, 0.25, 0.25], ["Ru", "4d", 0.75, 0.75, 0.75], ["Ge", "4b", 0.5, 0.5, 0.5]], "relaxed_in": "r²SCAN", "starting_structure": "a calculated one from the Open Quantum Materials Database"}, "ground_state": {"method": "r²SCAN", "program": "dft", "energy_above_hull_meV_per_atom": 84, "band_gap_eV": 0.4, "magnetic_order": "none"}, "notes_on_the_results": {"notes": ["With 2% less and more volume (steps of 0.02 in ln V), and the shape and atoms relaxed, the pressure changes by +4.95 and −4.52 GPa, which is a bulk modulus of 237 GPa.", "The r²SCAN gap changes by +9 meV when squeezed and by −9 meV when stretched, so dE/d ln V is −0.46 eV and dE/dP is 1.9 meV per GPa.", "The least direct gap changes by +11 meV when squeezed and by −11 meV when stretched, so its dE/d ln V is −0.57 eV and its dE/dP is 2.4 meV per GPa.", "A slope of under 1 eV in the volume is within the method's error, so even its sign is unsure."]}, "run_times": {"this_property": ["r²SCAN relaxation in a fixed cell, 3 runs (4 atoms, 9×9×9 k-mesh, 1 step): 7 to 8 s each on 4 vCPUs (AMD EPYC), summing to 23 s.", "r²SCAN single point with band energies, 3 runs (4 atoms, 432 k-points, bands at 34 k-points): 6 to 7 s each on 4 vCPUs (AMD EPYC), summing to 20 s.", "Together these used 2.9 vCPU-minutes."]}}